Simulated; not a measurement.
{"formula": "LaAu3F12", "space_group": "R-3c", "property": "phonon spectrum", "method": {"name": "harmonic phonons by finite displacements in r²SCAN", "program": "Our DFT code for the forces and phonopy 4.13 for the interpolation, with our own scripts for the force constants and sums", "known_error": "In our tests of r²SCAN, 11 of 136 crystals with a measured structure had an imaginary mode, and in 7 crystals whose lowest mode was at 20i to 73i cm⁻¹, VASP's lay within 9 cm⁻¹ of it."}, "notes": ["The LO–TO splitting is from Born charges and ε∞ found by perturbation theory in our DFT code with r²SCAN.", "The optical frequencies at Γ are without the shift of the longitudinal modes.", "The zone's boundary is listed only where a wave doubles the cell.", "A negative frequency is an imaginary one.", "Wavevectors q are in the reciprocal axes of the conventional cell.", "The values leave out spin–orbit coupling.", "The remaining notes are on the crystal's structure and ground state.", "In our tests on compounds of Rh, Ir, Pd, Pt or Au with oxygen or a halogen, the gap in r²SCAN was typically 30 to 50% narrower than HSE06's, which may itself be too wide.", "With spin–orbit coupling a gap in r²SCAN is usually too narrow, so it needn't be nearer the real one than the gap without."], "caution": "Some of these results are doubtful; see the notes after them.", "structure": {"cell": {"a": 10.627, "c": 16.326}, "sites": [["La", "6a", 0, 0, 0.25], ["Au", "18e", 0.412, 0, 0.25], ["F", "18e", 0.2284, 0, 0.25], ["F", "18e", 0.5913, 0, 0.25], ["F", "36f", 0.0143, 0.1628, 0.8612]], "relaxed_in": "r²SCAN", "starting_structure": "a measured one from the Crystallography Open Database"}, "values": {"has_imaginary_modes": null, "highest_frequency_cm-1": 662, "optical_frequencies_at_gamma_cm-1": [18, 18, 21, 41, 49, 49, 52, 52, 56, 61, 65, 65, 73, 73, 75, 75, 75, 80, 85, 85, 91, 94, 94, 101, 103, 103, 123, 126, 126, 126, 127, 127, 133, 151, 155, 155, 157, 157, 170, 182, 182, 187, 198, 198, 201, 212, 212, 216, 223, 223, 223, 235, 240, 240, 241, 241, 247, 247, 251, 253, 258, 262, 262, 265, 266, 266, 267, 267, 267, 543, 543, 545, 556, 556, 576, 581, 581, 582, 582, 592, 592, 592, 592, 593, 595, 602, 602, 609, 609, 618, 618, 630, 634], "highest_longitudinal_frequency_at_gamma_cm-1": 656, "frequencies_at_zone_boundary_cm-1": {"q = (0, 1/2, 1)": [-12, -7, 26, 27, 34, 36, 37, 37, 45, 49, 50, 53, 58, 63, 64, 73, 73, 75, 76, 78, 80, 85, 91, 93, 93, 99, 99, 102, 114, 115, 116, 122, 131, 133, 137, 138, 154, 155, 159, 160, 163, 169, 188, 191, 192, 200, 201, 201, 210, 218, 220, 223, 227, 229, 234, 236, 239, 239, 243, 245, 247, 251, 254, 254, 260, 261, 262, 267, 271, 271, 272, 272, 544, 550, 550, 550, 551, 561, 580, 583, 584, 586, 587, 588, 591, 592, 593, 598, 610, 613, 615, 615, 616, 620, 658, 658], "q = (0, 0, 3/2)": [4, 4, 4, 4, 46, 46, 50, 50, 50, 50, 55, 55, 64, 64, 64, 64, 71, 71, 82, 82, 82, 82, 84, 84, 99, 99, 104, 104, 104, 104, 124, 124, 124, 124, 144, 144, 151, 151, 151, 151, 180, 180, 194, 194, 194, 194, 200, 200, 217, 217, 217, 217, 223, 223, 238, 238, 238, 238, 248, 248, 252, 252, 255, 255, 255, 255, 270, 270, 270, 270, 270, 270, 548, 548, 548, 548, 553, 553, 580, 580, 580, 580, 592, 592, 592, 592, 592, 592, 611, 611, 618, 618, 618, 618, 662, 662], "q = (1/2, 0, 1/2)": [12, 12, 23, 23, 32, 32, 38, 38, 43, 43, 49, 49, 63, 63, 67, 67, 74, 74, 75, 75, 82, 82, 95, 95, 96, 96, 103, 103, 112, 112, 119, 119, 129, 129, 142, 142, 155, 155, 159, 159, 165, 165, 186, 186, 195, 195, 200, 200, 216, 216, 218, 218, 227, 227, 235, 235, 240, 240, 245, 245, 250, 250, 256, 256, 261, 261, 262, 262, 266, 266, 274, 274, 544, 544, 550, 550, 563, 563, 581, 581, 586, 586, 590, 590, 591, 591, 598, 598, 609, 609, 615, 615, 619, 619, 651, 651]}, "dispersion_cm-1": {"(ζ, 0, 0)": {"ζ = 0": [0, 0, 0, 18, 18, 21, 41, 49, 49, 52, 52, 56, 61, 65, 65, 73, 73, 75, 75, 75, 80, 85, 85, 91, "…", 609, 617, 617, 630, 634, 656], "ζ = 3/4*": [-10, 1, 20, 22, 37, 38, 40, 44, 48, 52, 53, 55, 58, 62, 66, "…", 615, 619, 621, 656, 657], "ζ = 3/2": [-12, -7, 26, 27, 34, 36, 37, 37, 45, 49, 50, 53, 58, 63, 64, 73, "…", 615, 615, 616, 620, 658, 659]}, "(ζ, ζ, 0)": {"ζ = 0": [0, 0, 0, 18, 18, 21, 41, 49, 49, 52, 52, 56, 61, 65, 65, 73, 73, 75, 75, 75, 80, 85, 85, 91, "…", 609, 617, 617, 630, 634, 656], "ζ = 1/3*": [-8, 12, 25, 27, 27, 35, 37, 40, 44, 44, 53, 56, 57, 60, 63, 66, "…", 614, 616, 616, 622, 653, 658], "ζ = 1/2": [-12, -7, 26, 27, 34, 36, 37, 37, 45, 49, 50, 53, 58, 63, 64, 73, "…", 615, 615, 616, 620, 658, 659]}, "(0, 0, ζ)": {"ζ = 0": [0, 0, 0, 18, 18, 21, 43, 49, 49, 52, 52, 56, 61, 65, 65, 73, 73, 75, 75, 75, 80, 85, 85, 91, "…", 609, 609, 617, 617, 628, 630, 634], "ζ = 3/4*": [-9, -9, 21, 21, 29, 38, 45, 45, 51, 51, 53, 55, 63, 63, 68, 70, 70, 73, 74, 76, 76, 92, 92, "…", 613, 613, 613, 620, 620, 649, 651], "ζ = 1": [-11, -11, 19, 19, 35, 45, 45, 46, 53, 53, 53, 55, 62, 62, 68, 68, 71, 72, 74, 76, 76, 89, 89, "…", 613, 615, 615, 620, 620, 656, 657], "ζ = 3/2": [4, 4, 4, 4, 46, 46, 50, 50, 50, 50, 55, 55, 64, 64, 64, 64, 71, 71, 82, 82, 82, 82, 84, 84, 99, 99, 104, 104, 104, 104, 124, 124, 124, 124, 144, 144, 151, 151, 151, 151, 180, 180, 194, 194, 194, 194, "…", 580, 580, 580, 580, 592, 592, 592, 592, 592, 592, 611, 611, 618, 618, 618, 618, 662, 662]}}, "density_of_states": {"bin_width_cm-1": 40, "percent_of_modes": [6, 14, 11, 9, 8, 11, 15, 0, 0, 0, 0, 0, 0, 5, 11, 7, 2], "percent_imaginary": 0.5}, "mean_frequency_cm-1": null, "zero_point_energy_meV_per_atom": null, "vibrational_entropy_J_per_K_mol_atoms": null, "isochoric_heat_capacity_J_per_K_mol_atoms": null}, "ground_state": {"method": "r²SCAN", "program": "our DFT code", "energy_above_hull_meV_per_atom": 0, "magnetic_order": "none"}, "notes_on_the_results": {"notes": ["The force constants are from frozen waves at 4 distinct wavevectors, on a superlattice that is at least 16 Å across. One more wave was calculated, where the interpolation was imaginary. 2 further waves were calculated apart, and the interpolation doesn't use them.", "It isn't settled whether any mode is imaginary. The lowest calculated mode is 12i cm⁻¹ at q = (0, 1/2, 1). That mode's stiffness is within the calculation's noise of zero. It has 55% of its kinetic energy on F and 43% on Au. F moves furthest.", "The sums over the modes don't count as values, since they need every mode to be real, which is in doubt. With every imaginary mode, which is 0.5% of all, taken as a real one of the same size, the sums over the zone give a mean frequency of 260 cm⁻¹, a zero-point energy of 48.3 meV per atom, and at 298 K an entropy of 31.3 and a heat capacity of 21.0 J/(K·mol of atoms). The lowest gap in the spectrum runs from 202 to 210 cm⁻¹.", "The dispersion's lines are in the reciprocal axes of the conventional cell, and run from Γ up to the wave that doubles the primitive cell. A point with * is interpolated, which is least sure for the lowest branches, and can make a real mode imaginary. At ζ = 0 the longitudinal modes have their shift for that direction. Here the interpolation may well make the lowest modes too soft. Only the lowest and the highest modes are listed, and … stands for the rest.", "The remaining notes are on the crystal's structure and ground state.", "The ground state's band edges weren't searched for again with spin–orbit coupling, so its gap with that may be too wide."]}, "run_times": {"this_property": ["Our DFT code, r²SCAN single point, 68 runs: from 27 s (32 atoms, 32 k-points) to 15 min (128 atoms, 9 k-points) on 4 vCPUs, summing to 3.5 h.", "Our DFT code, r²SCAN single point, 63 runs: from 14 s (32 atoms, 32 k-points) to 7.5 min (160 atoms, 10 k-points) on 16 vCPUs, summing to 2.1 h.", "Our DFT code, r²SCAN single point, 17 runs: from 4 s (64 atoms, 16 k-points) to 7 s (160 atoms, 10 k-points) on one H100 GPU, summing to 86 s.", "Our DFT code, r²SCAN DFPT permittivity and Born charges with their ground state (32 atoms, 32 k-points, further k-points of its own for the field's response): 23 s on 16 vCPUs (AMD EPYC).", "phonopy, phonon spectrum and thermal properties from given force constants (32 atoms): 10 s on 4 vCPUs (Intel Xeon).", "phonopy, phonon density of states from given force constants (32 atoms): 2 s on 4 vCPUs (Intel Xeon).", "phonopy, phonon dispersion from given force constants (32 atoms): 2 s on 4 vCPUs (Intel Xeon).", "Together these used 48 vCPU-hours and 86 s of an H100."]}}